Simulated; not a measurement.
{"what": "The passage of one Br atom through monolayer 1H-WSe₂ with no defect.", "series": ["Non-metal atoms through monolayer 1H-WSe₂ with no defect (the atom changes)", "Br atoms through openings in monolayer 1H-WSe₂ (the opening changes)", "Br atoms through sheets with no defect (the sheet changes)"], "method": "Plane-wave PAW DFT in VASP 6.6.1, with Gaussian smearing of 0.01 eV, and a correction of the energy for the cell's dipole. Structures, and every value that names no other method, are from r²SCAN+rVV10 on Γ alone, at its own lattice constant. Structures, paths and vibrations are on quicker settings (450 eV, coarser grids and softer datasets), and the values under energies are single points at 500 eV. At each minimum and top the next lower total moment was tried too. So was the next higher, if the free guest and the empty sheet have that much, if moments were opposed, or if the gap for turning a spin was under 1.2 eV. Where a low-lying state had two or more unpaired electrons on separate atoms, one start with those opposed was tried as well. The values of HSE06+D3(BJ), rev-vdW-DF2, RPBE+D3(0) are single points at those structures, from r²SCAN+rVV10's lowest spin state and any of another total within 0.4 eV, and not their own minima or saddles. D3 is added by the library dftd3, with no three-body term. Each value under energies includes the change that r²SCAN+rVV10 gave on a shifted 2×2 k-mesh. The periodic cell is neutral, with one guest, and the sheet free-standing, with no substrate or field. Spin is collinear, with no spin–orbit coupling. Energies are static, with no zero-point or thermal terms, except where they say so.", "search": "The learned potential PET-MAD-S 1.6 proposed the structures: it dropped the atom on up to ten spots of each face (or of one, where they're alike) and put it at 16 random places in the sheet, all within 2.5 Å of the cell's middle, and relaxed 9 ways through, of which 2 had their minima relaxed in DFT. The minima and tops given here were then relaxed in r²SCAN+rVV10, with every atom free and the cell fixed, by our own optimiser. A hop's images were roughly relaxed across it, each with a spring to its proposed place, and its saddle was then converged with no spring. A saddle's order was tested only in the guest's own vibrations. The atom was also dropped on any of the usual sites that those lacked in r²SCAN+rVV10 itself, and straight over the potential's best landing if that lay within the sheet and no other drop had reached it. The path is the lowest over all those hops, which may be joined through copies by symmetry. Hops that looked far lower than the highest weren't climbed. No path was tried on which the atom stays behind in place of one of the sheet's, or carries one away, so a lower route may exist.", "lab_check": "This kind missed its only measured barrier: r²SCAN+rVV10 gives 4.2 eV for H through flat graphene, four times the 1.0 eV that one lab infers for it (Sun et al., arXiv:1912.09220), perhaps of another process. H's binding to graphene is within 3% of a value inferred from its lifetime on graphite, and Si's bond in graphene's vacancy within 4% of its imaged length. Six of seven observed sites or moments are right. The exception is H on h-BN, which is seen on B in a thin film, and here rests unbonded. Nothing is checked for the chalcogenides, or for a barrier at a defect.", "known_errors": "The search can miss a lower path or minimum. Two random cases that were searched again, harder and from another seed, gave the same within 1 meV, which is too few to say how often. The cell's size is still untested for atoms. The other functionals are at the main one's lattice constant, so part of their spread is strain. In graphene and h-BN, RPBE gains about 0.8 eV for each Å by which the sheet's bonds lengthen in all, which can be most of a low barrier, and rev-vdW-DF2 a third of that. ", "definitions": "A minimum counts if the guest has pulled none of the sheet's atoms from its place, or else only where no other was found. A landing is the lowest such one that an atom dropped from that side relaxed into, which can lie within the sheet, or any lower one on the paths at over 2.2 Å from the middle on that side, if the way from there has the same top. A barrier is the path's top over that landing, so it leaves out the energy to get away again afterwards. The binding energy is the free atom's and the empty sheet's, less that of the deepest minimum that counts, which needn't lie on the path. A height is over the sheet's middle plane, as that lies about the atom.", "empty_sheet": {"cell": "W27Se54", "lattice_constant_A": 3.304, "faces_are_alike": true, "widest_straight_channel_radius_to_the_nuclei_A": 1.91, "cell_moment_muB": 0, "gap_between_the_cells_levels_at_Γ_eV": {"r²SCAN+rVV10": 1.68, "HSE06+D3(BJ)": 2.03}}, "free_atom_moment_muB": {"r²SCAN+rVV10": 1.0, "HSE06+D3(BJ)": 1.0, "rev-vdW-DF2": 1.0, "RPBE+D3(0)": 1.0}, "outcome": "In r²SCAN+rVV10 the top lies 7.0 eV over the free atom, so a landed atom leaves the sheet more easily than it passes, unless leaving has as high a barrier, which wasn't calculated.", "energies": {"barrier_from_above_eV": {"r²SCAN+rVV10": 7.82, "HSE06+D3(BJ)": 7.41, "rev-vdW-DF2": 7.53, "RPBE+D3(0)": 8.07}, "binding_energy_eV": {"r²SCAN+rVV10": 0.82, "HSE06+D3(BJ)": 0.85, "rev-vdW-DF2": 0.97, "RPBE+D3(0)": 0.89}, "top_over_the_free_atom_eV": {"r²SCAN+rVV10": 7.0, "HSE06+D3(BJ)": 6.56, "rev-vdW-DF2": 6.56, "RPBE+D3(0)": 7.18}, "deepest_minimum_over_half_a_molecule_of_Br₂_eV": {"r²SCAN+rVV10": 0.33, "HSE06+D3(BJ)": 0.3, "rev-vdW-DF2": 0.26, "RPBE+D3(0)": 0.22}, "top_over_half_a_molecule_of_Br₂_eV": {"r²SCAN+rVV10": 8.15, "HSE06+D3(BJ)": 7.71, "rev-vdW-DF2": 7.79, "RPBE+D3(0)": 8.3}}, "agreement": {"barrier_from_above": "The 4 functionals span 0.66 eV (8% of r²SCAN+rVV10's value), and agree on the sign.", "binding_energy": "The 4 functionals span 0.15 eV (18% of r²SCAN+rVV10's value), and agree on the sign.", "top_over_the_free_atom": "The 4 functionals span 0.62 eV (9% of r²SCAN+rVV10's value), and agree on the sign."}, "the_guest's_vibrations_per_cm": {"about": "Harmonic, and negative where imaginary. The sheet is held still, so the top's lowest, which is taken as the one along the path, can be real. Those under about 100, or 200 for H, are within the noise.", "at_the_landing_from_above": [-11, 11, 98], "at_the_top": [77, 126, 252]}, "what_zero_point_energy_would_add_to_the_barrier_eV": 0.01, "rates": {"about": "Passages a second of an atom at the upper landing, by harmonic transition-state theory with no tunnelling: the prefactor times exp(−barrier/kT). The prefactor has only the guest's own vibrations and zero-point energy, with the sheet held still and soft or imaginary modes taken as at least 50 cm⁻¹, so it's rough, by a factor of ten or more. It leaves out getting away on the far side, and the atom's leaving, pairing or etching the sheet by easier ways.", "at_25_C": {"log10_of_the_prefactor_per_s": 11.3, "log10_of_the_rate_per_s": {"r²SCAN+rVV10": -120.8, "HSE06+D3(BJ)": -113.9, "rev-vdW-DF2": -115.9, "RPBE+D3(0)": -125.1}, "spread_in_decades": 11.2}, "at_400_C": {"log10_of_the_prefactor_per_s": 11.4, "log10_of_the_rate_per_s": {"r²SCAN+rVV10": -47.2, "HSE06+D3(BJ)": -44.1, "rev-vdW-DF2": -45.0, "RPBE+D3(0)": -49.1}, "spread_in_decades": 4.9}}, "landing_from_above": {"height_A": 4.3, "nearest_neighbours_A": {"Se": [2.75]}, "moment_in_the_guest's_paw_sphere_muB": 0.38, "guest_bader_charge_e": -0.33, "largest_move_of_a_sheet_atom_A": 0.06, "cell_moment_muB": {"r²SCAN+rVV10": 1.0, "HSE06+D3(BJ)": 1.0, "rev-vdW-DF2": 1.0, "RPBE+D3(0)": 1.0}, "gap_between_the_cells_levels_at_Γ_eV": {"r²SCAN+rVV10": 0.46, "HSE06+D3(BJ)": 0.83}}, "top_of_the_path": {"height_A": 1.3, "nearest_neighbours_A": {"Se": [2.48], "W": [2.57, 2.77]}, "moment_in_the_guest's_paw_sphere_muB": 0.1, "guest_bader_charge_e": -0.37, "largest_move_of_a_sheet_atom_A": 1.49, "sheet_bonds_opened": ["Se–W from 2.53 to 4.94 Å", "Se–W from 2.53 to 3.99 Å"], "sheet_bonds_made": ["Se–W from 4.16 to 2.64 Å", "Se–W from 4.16 to 2.83 Å"], "cell_moment_muB": {"r²SCAN+rVV10": 1.0, "HSE06+D3(BJ)": 1.0, "rev-vdW-DF2": 1.0, "RPBE+D3(0)": 1.0}, "largest_opposed_moments_in_the_atoms'_spheres_muB": {"r²SCAN+rVV10": [0.35, -0.5], "HSE06+D3(BJ)": [0.47, -0.62], "rev-vdW-DF2": [0.24, -0.1], "RPBE+D3(0)": [0.24, -0.24]}, "gap_between_the_cells_levels_at_Γ_eV": {"r²SCAN+rVV10": 0.4, "HSE06+D3(BJ)": 0.82}, "energy_of_deforming_the_sheet_alone_eV": 7.74}, "path": {"about": "From above to below, in r²SCAN+rVV10 on the quicker settings and the coarser mesh. Energies count from the landing from above, and the images' include the smearing's entropy. Images are only roughly relaxed, on springs, and can lie a few per cent over a saddle. Of two humps in a hop that mirror each other only one was climbed.", "steps": [{"minimum_eV": 0.0, "height_A": 4.3, "nearest_neighbours_A": {"Se": [2.75]}}, {"hop": "not climbed, as it looked far lower than the highest"}, {"minimum_eV": 0.1, "height_A": 4.32, "nearest_neighbours_A": {"Se": [3.26, 3.28, 3.28]}}, {"hop": "climbed", "top_eV": 7.61, "images_height_A": [4.32, 4.33, 4.29, 3.94, 3.49, 3.11, 2.62, 2.32, 2.17, 1.68, 1.3, 0.96, 0.47, 0.0], "images_eV": [0.1, 0.09, 0.07, 0.3, 2.0, 3.38, 4.17, 5.38, 6.47, 6.99, 7.61, 7.15, 6.99, 6.97], "images_cell_moment_muB": [1.0, 1.0, 1.0, 1.0, 1.0, 1.0, 1.0, 1.0, 3.0, 1.0, 1.0, 1.0, 1.0, 1.0]}, {"minimum_eV": 6.97, "height_A": 0.0, "nearest_neighbours_A": {"W": [2.46, 2.63, 2.63]}}, {"hop": "climbed", "top_eV": 7.61, "images_height_A": [0.0, 0.5, 0.16, -0.28, -0.75, -1.16, -1.35, -1.93, -2.32, -2.41, -2.8, -3.25, -3.59, -4.05, -4.34, -4.36, -4.32], "images_eV": [6.97, 6.99, 6.99, 6.99, 7.02, 7.43, 7.61, 6.68, 6.15, 4.83, 3.95, 3.03, 1.48, 0.18, 0.08, 0.09, 0.1], "images_cell_moment_muB": [1.0, 1.0, 1.0, 1.0, 1.0, 1.0, 1.0, 1.0, 3.0, 1.0, 1.0, 1.0, 1.0, 1.0, 1.0, 1.0, 1.0]}, {"minimum_eV": 0.1, "height_A": -4.32, "nearest_neighbours_A": {"Se": [3.26, 3.28, 3.28]}}, {"hop": "not climbed, as it looked far lower than the highest"}, {"minimum_eV": 0.0, "height_A": -4.3, "nearest_neighbours_A": {"Se": [2.75]}}], "higher_paths_tops_eV": [8.87]}, "structures": {"about": "Cartesian positions in Å, from r²SCAN+rVV10, of the guest and then of 24 of the sheet's atoms about its way.", "cell": [[14.869, 8.585, 0.0], [-14.869, 8.585, 0.0], [0.0, 0.0, 17.0]], "empty": ["W 3.30 1.91 0.00", "Se -3.30 3.82 1.66", "Se -3.30 3.82 -1.66", "W 0.00 1.91 0.00", "Se 1.65 0.95 1.66", "Se 1.65 0.95 -1.66", "W -1.65 4.77 0.00", "Se 0.00 3.82 1.66", "Se 0.00 3.82 -1.66", "W 1.65 4.77 0.00", "W 0.00 -3.82 0.00", "W -1.65 -0.95 0.00", "Se 0.00 -1.91 1.66", "Se 0.00 -1.91 -1.66", "W 1.65 -0.95 0.00", "Se 3.30 -1.91 1.66", "Se 3.30 -1.91 -1.66", "Se -3.30 -1.91 1.66", "Se -3.30 -1.91 -1.66", "Se -4.96 0.95 1.66", "Se -4.96 0.95 -1.66", "W -3.30 1.91 0.00", "Se -1.65 0.95 1.66", "Se -1.65 0.95 -1.66"], "landing_from_above": ["Br -1.16 0.67 4.30", "W 3.31 1.90 0.00", "Se -3.31 3.82 1.67", "Se -3.31 3.82 -1.67", "W 0.01 1.91 0.00", "Se 1.66 0.95 1.67", "Se 1.66 0.95 -1.67", "W -1.65 4.77 0.00", "Se 0.00 3.82 1.67", "Se 0.00 3.82 -1.66", "W 1.65 4.77 0.00", "W 0.01 -3.82 0.00", "W -1.65 -0.97 0.00", "Se 0.00 -1.91 1.67", "Se 0.00 -1.91 -1.67", "W 1.65 -0.95 0.00", "Se 3.30 -1.91 1.66", "Se 3.30 -1.91 -1.66", "Se -3.31 -1.91 1.67", "Se -3.31 -1.91 -1.66", "Se -4.96 0.95 1.67", "Se -4.96 0.95 -1.67", "W -3.32 1.92 0.00", "Se -1.65 0.95 1.61", "Se -1.65 0.95 -1.66"], "top_of_the_path": ["Br -0.48 1.20 1.45", "W 3.70 1.69 -0.01", "Se -3.33 3.81 1.70", "Se -3.27 3.73 -1.55", "W 1.30 2.59 0.23", "Se 2.25 0.79 1.84", "Se 1.76 0.83 -1.49", "W -1.69 4.90 0.08", "Se 0.05 4.19 1.81", "Se -0.05 3.84 -1.50", "W 1.60 5.14 0.01", "W -0.02 -3.77 0.07", "W -1.86 -0.91 0.30", "Se 0.02 -1.91 1.79", "Se -0.06 -1.72 -1.39", "W 1.88 -1.09 0.15", "Se 3.54 -2.03 1.74", "Se 3.37 -1.94 -1.67", "Se -3.55 -2.08 1.73", "Se -3.31 -1.88 -1.55", "Se -5.34 0.84 1.69", "Se -5.08 0.90 -1.66", "W -3.58 1.81 0.12", "Se -2.74 0.62 2.27", "Se -1.91 0.91 -1.45"]}, "run_times": ["r²SCAN+rVV10 relaxations of the perfect sheet's unit in VASP, at eight lattice constants (3 atoms): 619 s on 32 vCPUs (AMD EPYC).", "r²SCAN+rVV10 relaxation in VASP, with any trials of other spin states, 8 runs (81 to 82 atoms): 376 to 6,567 s each on 32 vCPUs (AMD EPYC, Intel Xeon).", "a search for resting places and paths, by the learned potential PET-MAD-S 1.6 (82 atoms): 760 s on 8 vCPUs (AMD EPYC).", "r²SCAN+rVV10 relaxation of one image across its path, in VASP, 47 runs (82 atoms): 1,852 to 9,609 s each on 16 vCPUs (AMD EPYC, Intel Xeon).", "r²SCAN+rVV10 search for a saddle in VASP, with the guest's vibrations and any trials of other spin states there, 3 runs (82 atoms): 3,566 to 14,619 s each on 32 vCPUs (AMD EPYC, Intel Xeon).", "single points in VASP, with any trials of other spin states, by r²SCAN+rVV10, rev-vdW-DF2, RPBE+D3(0), 4 runs (1 to 82 atoms): 843 to 19,311 s each on 16 vCPUs (AMD EPYC, Intel Xeon).", "single points in VASP, with any trials of other spin states, by r²SCAN+rVV10, HSE06+D3(BJ), 3 runs (81 to 82 atoms): 2,302 to 12,504 s each on 32 vCPUs (AMD EPYC).", "single points in VASP, with any trials of other spin states, by r²SCAN+rVV10 (81 atoms): 9,785 s on 16 vCPUs (AMD EPYC).", "the guest's vibrations by finite differences, in r²SCAN+rVV10, in VASP (82 atoms): 3,478 s on 16 vCPUs (AMD EPYC).", "single points of the free guest in VASP, with no result as it ran out of memory: 551 s on 8 vCPUs (AMD EPYC).", "single points in VASP, with any trials of other spin states, by r²SCAN+rVV10, HSE06+D3(BJ), 2 runs (1 to 2 atoms): 177 to 1,057 s each on 8 vCPUs (AMD EPYC, Intel Xeon).", "single points in VASP, with any trials of other spin states, by r²SCAN+rVV10 (1 atoms): 458 s on 8 vCPUs (AMD EPYC).", "r²SCAN+rVV10 relaxation in VASP, with any trials of other spin states (2 atoms): 178 s on 8 vCPUs (AMD EPYC).", "single points in VASP, with any trials of other spin states, by r²SCAN+rVV10, rev-vdW-DF2, RPBE+D3(0) (2 atoms): 477 s on 8 vCPUs (AMD EPYC)."]}